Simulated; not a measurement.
{"formula": "TlBi2MnO6", "space_group": "P1", "property": "effective masses", "method": {"name": "r²SCAN+U without spin–orbit coupling or phonons, as the bare bands' conductivity masses, averaged over each edge's carriers at 300 K", "program": "The DFT code and BoltzTraP2 26.3.1"}, "notes": ["A carrier's mass is the harmonic mean over directions.", "The distance to the next band is the least at one k-point, among the states within 0.1 eV of the edge.", "Spin–orbit coupling on its heavy atoms can change the masses markedly.", "The moments are held in their order, which a real crystal may have lost at 300 K. Another order, even of nearly the same energy, can halve or double a heavy mass.", "These masses can depend strongly on the U, and with the same U two codes differed by a quarter in one of our tests. Real carriers in such a crystal may hop as small polarons, which are left out.", "The remaining notes are on the crystal's structure and ground state.", "In our tests on oxides, the gap in r²SCAN with a U missed measured ones by 0.5 eV on average, and was about as often too wide as too narrow.", "r²SCAN+U can choose the wrong magnetic order, or give one to a crystal that really has none."], "caution": "Some of these results are doubtful; see the notes after them.", "structure": {"cell": {"a": 5.563, "b": 5.965, "c": 5.804, "alpha": 118.97, "beta": 90.63, "gamma": 117.46}, "sites": [["Tl", "1a", 0, 0, 0], ["Bi", "1a", 0.2555, 0.538, 0.8139], ["Bi", "1a", 0.7886, 0.5606, 0.3351], ["Mn", "1a", 0.494, 0.9613, 0.4595], ["O", "1a", 0.1412, 0.4611, 0.1481], ["O", "1a", 0.1961, -0.0287, 0.6242], ["O", "1a", 0.3419, -0.0246, 0.1595], ["O", "1a", 0.6261, 0.8354, 0.6586], ["O", "1a", 0.7107, 0.8481, 0.2162], ["O", "1a", 0.8367, 0.471, 0.6772]], "relaxed_in": "r²SCAN+U (U = 1.7 eV on Mn)", "starting_structure": "a calculated one from the Alexandria database"}, "values": {"electron_mass_mₑ": 1.4, "electron_masses_by_direction_mₑ": {"at 2° from a": 0.74, "at 12° from c": 1.6, "at 12° from the normal to the ac plane": 11}, "electron_density_of_states_mass_mₑ": 2.6, "effective_density_of_conduction_states_at_300_K_per_cm3": 1.1e+20, "distance_to_the_next_conduction_band_of_its_spin_eV": 1.06, "hole_mass_mₑ": 6.2, "hole_masses_by_direction_mₑ": {"at 25° from the normal to the ab plane": 2.8, "at 15° from a": 14, "at 4° from [01−1]": 21}, "hole_density_of_states_mass_mₑ": 7.9, "effective_density_of_valence_states_at_300_K_per_cm3": 5.6e+20, "distance_to_the_next_valence_band_of_its_spin_eV": 0.27}, "ground_state": {"method": "r²SCAN+U", "program": "dft", "energy_above_hull_meV_per_atom": 78, "magnetic_order": "antiferromagnetic"}, "notes_on_the_results": {"notes": ["The gap of these bands, 1.25 eV, is well under HSE06's, 2.30, but HSE06 can overstate the gaps of such compounds, so either may be the nearer.", "The magnetic cell is twice as large as the crystal's primitive cell. That folds the bands, so the next band can be the same one, brought from another wavevector."], "on_the_method": {"known_error": "We have no test on magnets or on bands as narrow as its holes', whose masses depend strongly on the functional and the U, and whose real carriers often hop as small polarons."}}, "run_times": {"this_property": ["r²SCAN+U single point with band energies, 6 runs (20 atoms, 140 k-points, spin-polarised): from 18 s (bands at 2 k-points) to 1.8 min (bands at 320 k-points) on 16 vCPUs (AMD EPYC), summing to 5.7 min.", "BoltzTraP2, band interpolation and Boltzmann transport (20 atoms, 8 bands, 628 irreducible k-points): 11 s on 4 vCPUs (AMD EPYC).", "Together these used 92 vCPU-minutes."]}}